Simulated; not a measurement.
{"formula": "MgGaAlO4", "space_group": "P4_122", "property": "electronic permittivity and Born charges", "method": {"name": "HSE06 perturbation theory, with the ions held, on the structure from r²SCAN", "program": "dft", "known_error": "In our tests of HSE06 on 19 crystals without moments, the electronic permittivity was typically 2% from the measured one, and at worst 35% too low."}, "notes": ["The indices and the reflectance, at normal incidence, hold well below the gap and above the vibrations, and the polarisability is by Clausius and Mossotti's relation.", "Tensors have x along a and y in the plane of a and b, and a Born tensor is that of the atom at its site's listed position, with a row for each direction of the field. An element's sites are numbered in the structure's order.", "The structure's stability wasn't tested in HSE06.", "The remaining notes are on the crystal's structure and ground state.", "The gap in r²SCAN is typically 20 to 30% too narrow, by our tests."], "caution": "Some of these results are doubtful; see the notes after them.", "structure": {"cell": {"a": 5.811, "c": 8.202}, "sites": [["Mg", "4c", 0.2501, 0.2501, 0.375], ["Ga", "4a", 0, 0.2557, 0], ["Al", "4b", 0.5, 0.2559, 0], ["O", "8d", 0.0301, 0.258, 0.7579], ["O", "8d", 0.2581, 0.4798, 0.9835]], "relaxed_in": "r²SCAN", "starting_structure": "a calculated one from the Open Quantum Materials Database"}, "values": {"electronic_permittivity": 3.1, "refractive_index": 1.76, "principal_refractive_indices": [1.76, 1.761, 1.761], "birefringence": 0.0, "reflectance_below_the_gap": 0.076, "electronic_polarisability_Å3_per_formula_unit": 6.81, "electronic_permittivity_tensor": [[3.1, 0, 0], [0, 3.1, 0], [0, 0, 3.1]], "born_charges_e": [{"site": "Mg", "mean": 2.09, "tensor": [[2.09, 0, -0.06], [0, 2.09, 0.06], [0.04, -0.04, 2.09]]}, {"site": "Ga", "mean": 3.0, "tensor": [[3.3, 0, -0.47], [0, 2.68, 0], [-0.53, 0, 3.01]]}, {"site": "Al", "mean": 2.82, "tensor": [[3.23, 0, 0.53], [0, 2.43, 0], [0.47, 0, 2.8]]}, {"site": "O1", "mean": -1.98, "tensor": [[-1.94, 0.05, 0], [0.04, -1.99, 0.01], [0.03, 0, -2.02]]}, {"site": "O2", "mean": -1.97, "tensor": [[-1.98, -0.04, -0.02], [-0.05, -2.0, 0.03], [-0.01, 0, -1.93]]}]}, "ground_state": {"method": "r²SCAN", "program": "dft", "energy_above_hull_meV_per_atom": 30, "magnetic_order": "none"}, "notes_on_the_results": {"notes": ["Those differ slightly, which adds to the error of any difference between the runs, and can by itself fail a check.", "The field's k-mesh was a little too coarse. So HSE06's response is corrected by two thirds of the change that r²SCAN shows from that mesh to a converged one, since HSE06's electronic permittivity changed by about that share in our tests. Uncorrected, the mean electronic permittivity is 3.08.", "The remaining notes are on the crystal's structure and ground state.", "The crystal lies 30 meV per atom above another structure of this formula, one from OQMD in space group P4_122 too but with its atoms arranged differently."]}, "run_times": {"this_property": ["HSE06 single point (28 atoms, 8 k-points): 24 s on 16 vCPUs (Intel Xeon).", "HSE06 DFPT permittivity and Born charges with their ground state (28 atoms, 8 k-points): 4.3 min on 16 vCPUs (Intel Xeon).", "r²SCAN DFPT permittivity and Born charges with their ground state (28 atoms, 8 k-points): 2.1 min on 4 vCPUs (Intel Xeon).", "r²SCAN DFPT permittivity and Born charges with their ground state (28 atoms, 36 k-points, further k-points of its own for the field's response): 18 s on 16 vCPUs (Intel Xeon).", "Together these used 89 vCPU-minutes."]}}